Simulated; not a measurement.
{"formula": "Ba3Au3Sn8", "space_group": "C2/m", "property": "orbital make-up of the electronic states", "method": {"name": "r²SCAN, with Löwdin's projections of the states", "program": "our DFT code", "known_error": "In our tests on 61 crystals, our DFT code and VASP agreed within 0.05 eV on a centre and 1 point on a share nine times in ten, but another choice of orbitals often changes a share by 10 to 60% of itself, and typically moves a centre by 0.1 eV, or by 0.3 for an early metal's d and 0.7 for a metal's p."}, "notes": ["Our DFT code projects the states on free atoms' orbitals, made orthogonal by Löwdin's method, and our own script averages over energy, so counts and shares are approximate.", "A shell's centre is the mean energy of the middle 80% of its filled states, over all its element's atoms, and its marks are the means around their 10% and 90% points. Its count includes its share of the bonds, so a formally empty shell has one too.", "Energies are from the Fermi level, and states are counted down to −12 eV, or −17 for Ba 5p, Sn 5s and Sn 5p. A shell may have gaps between its marks, so its centre is a mean and needn't be a level. Weight in a distant band can pull a mark far out, and the centre too.", "Densities of states are of both spins, and are converged to about 5%, except beside narrow peaks and in dips. Those at the Fermi level are averaged over about 0.1 eV, so beside a steep edge they take in its tail.", "The rest of the states lies in shells that aren't named, such as most elements' outer s, or in no orbital, as between the atoms. Most metals' empty p shells aren't projected on, so their neighbours' counts and shares take in part of that weight.", "The empty d shell of Ba is projected on for the shares, and not for the counts.", "The d shell of Ba is wide enough to take in part of the neighbours' states, so its weight at the Fermi level can be too high.", "These states are calculated without spin–orbit coupling, which would split Au 5d, Ba 5p and Sn 5p."], "values": {"filled_shells": {"Ba 5p": {"electrons_per_atom": 6.0, "centre_eV": -14.02, "lower_mark_eV": -14.1, "upper_mark_eV": -13.6}, "Au 5d": {"electrons_per_atom": 9.7, "centre_eV": -4.77, "lower_mark_eV": -5.7, "upper_mark_eV": -3.7}, "Sn 5s": {"electrons_per_atom": 1.6, "centre_eV": -7.19, "lower_mark_eV": -9.7, "upper_mark_eV": -2.6}, "Sn 5p": {"electrons_per_atom": 2.9, "centre_eV": -2.72, "lower_mark_eV": -7.0, "upper_mark_eV": -0.6}}, "states_at_the_fermi_level_per_eV_per_atom": 0.3, "mean_states_per_eV_per_atom_in_ranges_from_the_fermi_level": {"−1.5 to 0 eV": 0.45, "−0.3 to 0 eV": 0.27, "0 to 0.3 eV": 0.35, "0 to 1.5 eV": 0.39}, "shares_at_the_fermi_level_percent": {"Sn 5p": 61, "Ba 5d": 20, "Sn 5s": 5, "Au 5d": 5, "the rest": 8}, "states_at_the_fermi_level_per_eV_per_atom_of_its_element": {"Ba 5d": 0.28, "Au 5d": 0.072, "Sn 5s": 0.028, "Sn 5p": 0.32}}, "structure": {"cell": {"a": 18.568, "b": 4.622, "c": 10.679, "beta": 114.27}, "sites": [["Ba", "2a", 0, 0, 0], ["Ba", "4i", 0.2789, 0, 0.3088], ["Au", "2c", 0, 0, 0.5], ["Au", "4i", 0.3329, 0, 0.9482], ["Sn", "4i", 0.1242, 0, 0.4291], ["Sn", "4i", 0.1744, 0, 0.9128], ["Sn", "4i", 0.388, 0, 0.7458], ["Sn", "4i", 0.4644, 0, 0.2937]], "relaxed_in": "r²SCAN", "starting_structure": "a calculated one from the Alexandria database"}, "ground_state": {"method": "r²SCAN", "program": "our DFT code", "energy_above_hull_meV_per_atom": 96, "magnetic_order": "none"}, "notes_on_the_results": {"notes": ["Within 1.5 eV of the Fermi level the density of states, per eV and atom and averaged over about 0.1 eV, is highest (0.66) at the upper end of that range. Within 1.5 eV of the Fermi level it is lowest (0.26) at +0.75 eV."]}, "run_times": {"this_property": ["Our DFT code, r²SCAN single point with density of states, 2 runs (14 atoms, 256 k-points, 1,575-point k-mesh for the density of states): 2.5 to 4.5 min each on 16 vCPUs (Intel Xeon).", "Of these, the runs added for the analysis of the shells (methods run: r²SCAN) used 71 vCPU-minutes.", "Of these, the runs added for the analysis of the Fermi level (methods run: r²SCAN) used 40 vCPU-minutes.", "A calculation may also rest on runs that weren't added for it."]}}